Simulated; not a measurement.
{"formula": "CaAgBi", "space_group": "P-62m", "property": "optical response and colour of a metal", "method": {"name": "r²SCAN+rVV10", "program": "dft", "known_error": "In our tests on 21 metals, its reflectance near 633 nm missed the measured one by 4 percentage points in the median, but by 19 to 28 in copper, TiN and AuAl₂, and in an earlier test by 38 in VN."}, "notes": ["The spectrum is that of independent particles, without local fields or spin–orbit coupling. The free electrons' damping isn't calculated, but taken as 0.1 eV. The transitions between bands are smeared by 0.1 eV, and their lifetimes, which would smooth peaks and dips, are left out.", "A reflectance is a flat surface's at normal incidence, and the colour is that of its mirror reflection in daylight. They and ε are means over polarisations. The film is free-standing and has that mean ε, and the sunlight is AM1.5G. The sphere is far smaller than the wavelength, and a value for a range is a mean over photon energy. The dip is the lowest clear local minimum from 390 to 750 nm, and its place is only rough.", "r²SCAN+rVV10 puts the filled d bands of Ag too high, so any transitions from them begin too low, in a true metal by some tenths of an eV."], "caution": "Some of these results are doubtful; see the notes after them.", "structure": {"cell": {"a": 7.636, "c": 4.616}, "sites": [["Ca", "3f", 0.4212, 0, 0], ["Ag", "3g", 0.7552, 0, 0.5], ["Bi", "1a", 0, 0, 0], ["Bi", "2d", "1/3", "2/3", 0.5]], "relaxed_in": "r²SCAN+rVV10", "starting_structure": "a calculated one from the Open Quantum Materials Database"}, "values": {"unscreened_plasma_energy_of_free_electrons_eV": null, "polarisation_of_plasmon_and_onset": "none, as they are those of the mean ε", "lowest_plasmon_eV": null, "interband_onset_eV": null, "reflectance_percent": {"450 nm": 51, "550 nm": 53, "633 nm": 48, "650 nm": 47}, "permittivity_at_633_nm": {"ε1": 24, "ε2": 17}, "dip_in_reflectance": {"wavelength_nm": 430, "reflectance_percent": 49}, "interband_ε2": {"0.5 eV": 3.3, "0.75 eV": 4.2, "1 eV": 4.9, "1.25 eV": 12, "1.5 eV": 9.5, "2 eV": 19, "3 eV": 20, "5 eV": 5.2}, "colour_CIELAB": {"L*": 77, "a*": -4, "b*": 1, "C*": 4}, "sunlight_absorbed_by_an_opaque_piece_percent": 53, "daylight_through_a_10_nm_film_percent": 18, "width_of_hyperbolic_range_eV": 0.0, "absorption_of_a_small_sphere_in_water_um2_per_um3": {"400 to 700 nm": 9.0, "700 to 1350 nm": 2.3}, "mean_interband_ε2_from_800_to_2500_nm": 6.9}, "ground_state": {"method": "r²SCAN+rVV10", "program": "dft", "energy_above_hull_meV_per_atom": 0, "magnetic_order": "none"}, "notes_on_the_results": {"notes": ["In this method it is a semimetal, whose few free carriers depend on how the Fermi level is smeared. Their plasma energy comes out about 0.2 eV (0.2 across c and 0.3 along c), which is too rough to count as a value, and the plasmon gets none either.", "Up to 8 eV, the mean ε₂ of the transitions between bands has a local peak of 25 at 2.2 eV. It is already over 1 at 0.3 eV, the lowest energy that is looked at, so no onset is given.", "At 633 nm, by axis, ε is 27 + 22i across c and 16 + 7.2i along c. Depending on the polarisation, it reflects 53% across c and 39% along c, a contrast of 14 points.", "The absorption of a small sphere of it in water has no strong, clear peak between 0.5 and 5 eV, but rises to 100 μm² per μm³ by 5 eV. The sphere's plasmon needs ε₁ near −3.5 and a small ε₂.", "From 3.07 eV to 3.40 eV, ε₁ is negative for one polarisation and positive for another. But to count as hyperbolic it has to be larger in size than ε₂ in both, and no such range is 0.05 eV wide. Within that stretch it comes nearest at 3.30 eV, where ε is −3.0 + 17i across c and 3.6 + 19i along c.", "The remaining notes are on the crystal's structure and ground state.", "The ground state's bands, in r²SCAN+rVV10, touch or overlap only slightly, and that functional can close a real gap."]}, "run_times": {"this_property": ["r²SCAN+rVV10 single point with independent-particle optics (9 atoms, 200 k-points, 146 bands, k·p interpolation between the k-points): 68 s on 4 vCPUs (AMD EPYC)."]}}